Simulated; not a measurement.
{"formula": "LaAlSi2", "space_group": "P-3m1", "property": "pair of antisites", "of": {"defect": "Al and Si on each other's sites", "charge": 0}, "method": {"name": "r²SCAN supercell, relaxed in a fixed cell", "program": "dft", "known_error": "It wasn't checked against measurement; in our tests larger cells changed it by up to 0.52 eV, and may change it by more where the two atoms aren't neighbours or leave their sites."}, "notes": ["Two nearby atoms of unlike elements, from among Al, La and Si, were exchanged in a supercell of 56 atoms that repeats every 11.0 Å, and all atoms were relaxed in the fixed cell.", "An element's sites are numbered in the order in which the structure lists them."], "values": {"energy_to_exchange_two_nearby_atoms_eV": 1.08}, "structure": {"cell": {"a": 4.173, "c": 11.535}, "sites": [["La", "2c", 0, 0, 0.1833], ["Al", "2d", "1/3", "2/3", 0.4196], ["Si", "2d", "1/3", "2/3", 0.0052], ["Si", "2d", "1/3", "2/3", 0.641]], "relaxed_in": "r²SCAN", "starting_structure": "a measured one from the Crystallography Open Database"}, "ground_state": {"method": "r²SCAN", "program": "dft", "energy_above_hull_meV_per_atom": 0, "magnetic_order": "none"}, "notes_on_the_results": {"notes": ["The cheapest pair that stays exchanged is Al–Si1 (4.78 Å), whose exchange takes 1.08 eV.", "The mean distance to the atoms that were nearest to each site goes from 2.52 to 2.44 Å with Si on Al's site (4 Si) and from 2.41 to 2.44 Å with Al on Si1's site (3 Si).", "A learned potential (PET-OMat) gave DFT its first guesses, and found no other low minimum by pushing the atoms around this pair, leaving aside any in which it goes back. Also relaxed: Al–Si1 (5.46 Å), 0.01 eV higher; Al–Si2 (2.55 Å), 0.57 eV higher; Al–Si2 (2.51 Å), 0.58 eV higher; La–Si1 (5.29 Å), 4.62 eV higher. Part of that comparison is only on the relaxation's coarser k-points. La–Si1 (3.17 Å), La–Si1 (3.25 Å) and La–Si2 (3.15 Å) don't count, since on relaxing one of the two atoms goes back to its own site. Further pairs were relaxed only with that potential, which puts Al–La (3.64 Å), La–Si1 (5.24 Å) and La–Si2 (5.80 Å) higher, though it can misrank them, but can't rule out La–Si2 (5.23 Å)."]}, "run_times": {"this_property": ["The learned potential PET-OMat, relaxations of a supercell with an antisite pair, 2 runs (56 atoms): 31 s (8 defect positions) and 1.7 min (4 defect positions) on 16 vCPUs.", "r²SCAN relaxation in a fixed cell, 11 runs (56 atoms, 18 k-points): from 37 s (4 steps) to 2.1 min (18 steps) on 16 vCPUs (AMD EPYC), summing to 12 min.", "r²SCAN single point, 4 runs: from 31 s (8 atoms, 980 k-points) to 3.5 min (56 atoms, 140 k-points) on 16 vCPUs, summing to 11 min.", "r²SCAN single point (8 atoms, 126 k-points): 15 s on 4 vCPUs (AMD EPYC).", "Together these used 6.7 vCPU-hours.", "Its runs, timed or not, include those on the perfect crystal."]}}